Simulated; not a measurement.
{"formula": "Tl3InV2Cl9", "space_group": "C2/m", "property": "electric field gradients and quadrupole couplings", "method": {"name": "r²SCAN+U+rVV10 (U = 1 eV on V)", "program": "dft", "known_error": "In our tests on 74 crystals, none a known magnet or with a U, 83 quadrupole couplings lay typically 10% from the measured ones, but small ones can be far off, and in four salts with nearly degenerate d orbitals Fe's Mössbauer splittings were mostly 1.6 to 3 times too large."}, "notes": ["The gradients are for atoms at rest. Vzz is the tensor's principal value of largest size. A coupling is the size of eQVzz/h, for the isotope's tabulated quadrupole moment Q (Stone, IAEA, INDC(NDS)-0833, 2021). A site's number counts its element's sites in the structure's order.", "Spin–orbit coupling is left out, which can move the gradients at and beside Tl and In. In our tests it moved some heavy elements' by next to nothing, and Bi's in Bi₂Se₃ by over half.", "We haven't compared a gradient at Tl1 and Tl2 with measurement, so the known error doesn't cover it.", "The gradients are those of the magnetic state, whose order, uneven filling of the orbitals or slight distortion can give a site a gradient or an asymmetry that the structure's symmetry forbids. Where it makes a site's atoms differ, the largest is given. An NQR line leaves out the hyperfine field of that order, which would split it.", "The remaining notes are on the crystal's structure and ground state.", "In our tests on five chlorides and bromides, the gap in r²SCAN with a U was up to 1.5 eV too narrow.", "r²SCAN+U+rVV10 can choose the wrong magnetic order, or give one to a crystal that really has none.", "With a U, an order of the d orbitals can distort a crystal far more than it really does."], "caution": "The crystal's structure or ground state is in some doubt; see the notes after the results.", "values": {"sites": {"Tl1": {"Vzz_1e21_V_per_m2": -3.65, "asymmetry": 0.41}, "Tl2": {"Vzz_1e21_V_per_m2": 4.69, "asymmetry": 0.16}, "In": {"Vzz_1e21_V_per_m2": -3.57, "asymmetry": 0.18, "isotope": "115In", "quadrupole_coupling_size_MHz": 66.6, "highest_NQR_line_MHz": 11.1}, "V": {"Vzz_1e21_V_per_m2": -3.56, "asymmetry": 0.17, "isotope": "51V", "quadrupole_coupling_size_MHz": 4.48, "highest_NQR_line_MHz": 0.956}, "Cl1": {"Vzz_1e21_V_per_m2": 9.25, "asymmetry": 0.56, "Vzz_axis": "towards a neighbouring V", "isotope": "35Cl", "quadrupole_coupling_size_MHz": 18.3, "highest_NQR_line_MHz": 9.6}, "Cl2": {"Vzz_1e21_V_per_m2": 9.27, "asymmetry": 0.32, "Vzz_axis": "towards a neighbouring V", "isotope": "35Cl", "quadrupole_coupling_size_MHz": 18.3, "highest_NQR_line_MHz": 9.32}, "Cl3": {"Vzz_1e21_V_per_m2": 7.88, "asymmetry": 0.13, "Vzz_axis": "towards a neighbouring V", "isotope": "35Cl", "quadrupole_coupling_size_MHz": 15.6, "highest_NQR_line_MHz": 7.81}, "Cl4": {"Vzz_1e21_V_per_m2": 8.1, "asymmetry": 0.32, "Vzz_axis": "towards a neighbouring V", "isotope": "35Cl", "quadrupole_coupling_size_MHz": 16.0, "highest_NQR_line_MHz": 8.13}}}, "structure": {"cell": {"a": 12.016, "b": 7.019, "c": 9.912, "beta": 91.24}, "sites": [["Tl", "2a", 0, 0, 0], ["Tl", "4i", 0.3255, 0, 0.2685], ["In", "2c", 0, 0, 0.5], ["V", "4i", 0.3334, 0, 0.8497], ["Cl", "2b", 0, 0.5, 0], ["Cl", "4e", 0.25, 0.25, 0], ["Cl", "4i", 0.1634, 0, 0.7281], ["Cl", "8j", 0.0911, 0.2542, 0.2838]], "relaxed_in": "r²SCAN+U+rVV10 (U = 1 eV on V)", "starting_structure": "a calculated one from the Alexandria database"}, "ground_state": {"method": "r²SCAN+U+rVV10", "program": "dft", "energy_above_hull_meV_per_atom": 117, "magnetic_order": "antiferromagnetic"}, "notes_on_the_results": {"notes": ["By Löwdin's projections, Cl1's p orbital along the axis of Vzz holds 1.75 electrons, and the two across it 1.87 each on average; Cl2's p orbital along the axis of Vzz holds 1.76 electrons, and the two across it 1.87 each on average; Cl4's p orbital along the axis of Vzz holds 1.72 electrons, and the two across it 1.88 each on average. These counts move charge from anions to cations, so they compare only between sites with like neighbours, and to about 0.03 electron. In our tests an imbalance of under 0.2 electron followed the gradient poorly.", "The remaining notes are on the crystal's structure and ground state.", "The crystal's relaxation began in space group P-3m1 with 15 atoms in the primitive cell, and didn't keep that symmetry.", "The electrons with a U may settle in several states, and this is the lowest that a search found in this cell.", "The ground state's band edges weren't searched for again with spin–orbit coupling, so its gap with that may be too wide."]}, "run_times": {"this_property": ["r²SCAN+U+rVV10 single point with electric field gradients, 2 runs (30 atoms, spin-polarised): 3.5 min (72 k-points) and 4.2 min (120 k-points) on 16 vCPUs (Intel Xeon).", "r²SCAN+U+rVV10 single point (30 atoms, 128 k-points, spin-polarised): 6.4 min on 16 vCPUs (Intel Xeon).", "Together these used 3.7 vCPU-hours."]}}